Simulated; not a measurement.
{"formula": "ZnTe", "space_group": "F-43m", "property": "the band gap in LAK, TASK, mTASK or HLE17, semilocal stand-ins for a hybrid", "method": {"name": "a meta-GGA made for gaps, starting from the crystal as relaxed in r²SCAN+rVV10", "program": "VASP 6.6.1", "settings": {"functional": "TASK"}, "run_in": "TASK", "in_general": "Each meta-GGA is self-consistent on the ground state's structure and magnetic order, without spin–orbit coupling. In our tests against measured gaps, mean errors for s–p semiconductors and wide-gap insulators were: TASK +0.1 and −0.5 eV, mTASK +0.4 and +0.5, LAK −0.2 and −2.4, HLE17 −0.3 and −1.7, and r²SCAN −0.6 and −2.5. All were low for oxides with empty d shells, and TASK averaged −0.7 in oxides and fluorides. VASP gives the levels, and our own scripts find the band edges. Any check in GPAW calls Libxc through a wrapper of our own for LAK and HLE17, and makes some of its PAW files afresh."}, "structure": {"cell": {"a": 6.082}, "sites": [["Zn", "4a", 0, 0, 0], ["Te", "4c", 0.25, 0.25, 0.25]], "relaxed_in": "r²SCAN+rVV10", "starting_structure": "a measured one from the Crystallography Open Database"}, "values": {"band_gap_in_TASK_in_eV": 2.63, "excess_of_the_least_direct_gap_over_the_band_gap_in_TASK_in_eV": 0}, "notes_on_the_results": {"notes": ["Band gap in TASK, by VASP, on the structure that r²SCAN+rVV10 gave: 2.63 eV, direct, at Γ.", "Band gap in r²SCAN+rVV10 itself, by our DFT code in the ground state: 1.83 eV, direct, at Γ."]}, "run_times": {"this_calculation": ["VASP, TASK ground state and band-edge search (2 atoms, 6×6×6 k-mesh): 68 s on 16 vCPUs (Intel Xeon)."]}}